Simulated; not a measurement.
{"formula": "AgCuS", "space_group": "Pnma", "property": "doping limits", "method": {"name": "r²SCAN supercells of the charged native defects, at one k-point, corrected for their size, and set against HSE06's band edges", "program": "VASP 6.6.1, with our DFT code for the band edges and the permittivity, and pydefect 0.10.1 for the correction", "known_error": "Where two crystals' limits differed by 0.75 eV or more, the one with the lower value had reached the higher measured carrier density in 26 of 26 p-type pairs, mostly against three oxides, and 36 of 47 n-type ones, and in wide gaps the limits can be too hopeful by 0.7 eV or more."}, "notes": ["The limits are from vacancies of Ag, Cu and S; interstitial Ag, Cu and S; the antisites S on Ag, S on Cu, Ag on S and Cu on S. Net charges are in brackets, with any spin. With its electrons paired, each is taken at its usual charges, or, if it has none, at growing charges of both signs, up to one that is too great for it, and beyond 4 only as far as its ions' full charges lead. Unpaired electrons are tried where one of those states has a level for them. A listed state needn't be the defect's stable one anywhere in the gap, and at a high charge may include carriers that the host traps beside it. The supercell has 48 atoms, and its images lie 10.3 Å apart. There, at one mean-value k-point, away from Γ, VASP relaxed 74 defect structures with PBEsol, and then, with r²SCAN, each defect's best at each charge that it held. A relaxation stops, often at its first step in the second functional, once it is predicted to gain under 4 meV more in the first or 8 meV in the second, and that gain is counted. One that runs out of steps may have up to 50 meV left. The size correction (after Kumagai and Oba) uses a static permittivity of 12 to 22 by axis.", "A limit is the Fermi level at which the first of these native defects costs nothing, and says nothing of whether a dopant dissolves or is shallow.", "The remaining notes are on the crystal's structure and ground state.", "A measured crystal that otherwise matches it is reported with a distortion to a lower symmetry, which the calculated one lacks.", "r²SCAN puts Cu's and Ag's filled d levels too high, so such a compound's gap is typically 0.6 to 1.1 eV too narrow, and can close."], "values": {"host_band_gap_eV": 1.22, "p_type_limit_above_valence_band_eV": -0.22, "n_type_limit_below_conduction_band_eV": 0.54, "growth_for_these_limits": "the best for each doping", "are_only_lower_bounds": true}, "structure": {"cell": {"a": 8.156, "b": 3.98, "c": 6.577}, "sites": [["Ag", "4c", 0.0127, 0.25, 0.1787], ["Cu", "4c", 0.24, 0.25, 0.8015], ["S", "4c", 0.2268, 0.25, 0.4519]], "relaxed_in": "r²SCAN", "starting_structure": "a measured one from the Crystallography Open Database"}, "ground_state": {"method": "r²SCAN", "program": "our DFT code", "energy_above_hull_meV_per_atom": 17, "magnetic_order": "none"}, "notes_on_the_results": {"notes": ["Aligned by the mean electrostatic potential, HSE06's valence-band top lies 0.68 eV below r²SCAN's, and its conduction-band bottom 0.12 eV below r²SCAN's, whose gap is 0.66 eV with the supercell's settings. The chemical potentials are bounded by the crystal's competing phases, calculated in our DFT code with r²SCAN at 0 K. Any lower form of its own formula is ignored. These energies put the crystal 17 meV per atom above its competing phases of other formulas, which is within the functional's error, so it is taken as level with them, which narrows the chemical potentials' range or fixes them.", "p-type limit: −0.22 eV, counted from the valence-band top into the gap, and so inside the band. Only with the Fermi level there would interstitial Cu (+) cost nothing. By HSE06's edges that is too near the edge to tell whether p-type doping is hindered. This is with chemical potentials, counted from the elements at 0 K, of 0.00 eV for Ag, −0.21 eV for Cu and −0.37 eV for S, in equilibrium with elemental Ag, solid Ag₂S from the Materials Project and solid CuS from our own calculations. The limit depends on how stable solid CuS really is, for which only a predicted structure was used.", "In that growth, with the Fermi level at the valence-band top, the formation energies, in the order in which the donors would pin it, are 0.22 eV for interstitial Cu (+), 0.34 eV for interstitial Ag (+), 1.15 eV for Ag on S (+), 3.10 eV for Cu on S (+) and 3.51 eV for S on Cu (+). Interstitial Cu (+) has 2 S at 2.20 Å and 2 Cu at 2.59 to 2.63 Å.", "n-type limit: 0.54 eV, counted from the conduction-band bottom into the gap. With the Fermi level there, the Ag vacancy (−) and the Cu vacancy (−) cost nothing. This is with chemical potentials, counted from the elements at 0 K, of 0.00 eV for Ag, −0.20 eV for Cu and −0.39 eV for S, in equilibrium with elemental Ag and solid CuS from our own calculations.", "In that growth, with the Fermi level at the conduction-band bottom, the formation energies, in the order in which the acceptors would pin it, are −0.54 eV for the Ag vacancy (−), −0.54 eV for the Cu vacancy (−), 1.42 eV for the S vacancy (3−, spin 1/2), 1.03 eV for the S vacancy (2−), 1.24 eV for interstitial S (2−), 2.79 eV for Cu on S (4−, spin 1/2), 2.15 eV for Cu on S (3−), 2.52 eV for Ag on S (3−), 1.71 eV for Cu on S (2−, spin 1/2), 1.81 eV for Ag on S (2−, spin 1/2), 1.65 eV for Cu on S (−), 1.65 eV for Ag on S (−) and 2.16 eV for interstitial S (−, spin 1/2). Where a defect costs more at a greater charge, by these energies it never takes that charge with the Fermi level in the gap. For a lower form of Ag on S (3−) and a lower form of Cu on S (3−) there is only a rough estimate from PBEsol, by which each would pin the Fermi level later. Around the Ag vacancy (−), its 2 nearest S (at first 2.50 Å away) move about 0.1 Å inwards, and its 4 nearest Cu (at first 2.87 to 2.95 Å away) move by under 0.05 Å on average.", "The S vacancy (2+), the S vacancy (+), S on Ag (3+), S on Ag (+), S on Ag (2+), S on Cu (3+), S on Cu (2+), Ag on S (3+), Ag on S (2+), Cu on S (3+) and Cu on S (2+) are left out, since each doesn't hold that charge here, and takes electrons from the valence band or from distant atoms. Ag on S (4−) is left out, since it doesn't hold that charge here, and gives electrons to the conduction band or to distant atoms. Whether a defect holds a charge was tested only in PBEsol or r²SCAN, so a state that is left out might be held with the Fermi level between r²SCAN's band edge and HSE06's. The p-type limit lies beyond r²SCAN's own band edge, so such a state could pin the Fermi level sooner. Ag on Cu and Cu on Ag weren't calculated, being neutral at the ions' usual charges. But such an added ion may take another charge, so a limit may be too hopeful. A hole or an electron in a wide orbital that is made of a band's own states is taken to move with that band's edge from r²SCAN to HSE06. The formation energies above include that change, which is 1.36 eV for S on Cu (+), 1.36 eV for Cu on S (+), 0.68 eV for interstitial S (−, spin 1/2), −0.12 eV for Ag on S (2−, spin 1/2) and −0.12 eV for Cu on S (4−, spin 1/2).", "The remaining notes are on the crystal's structure and ground state.", "The crystal's relaxation began in space group Pmc2_1 with 12 atoms in the primitive cell, and ended within 0.03 Å of the higher symmetry of space group Pnma."]}, "run_times": {"this_property": ["Our DFT code, r²SCAN single point, 2 runs (12 atoms): 11 s (54 k-points) and 27 s (200 k-points) on 4 vCPUs (AMD EPYC).", "Our DFT code, HSE06 single point with band energies (12 atoms, 72 k-points, bands at 2 k-points): 1.9 min on 16 vCPUs (AMD EPYC).", "Our DFT code, r²SCAN single point with band energies (12 atoms, 108 k-points, bands at 4 k-points): 17 s on 4 vCPUs (AMD EPYC).", "Our DFT code, r²SCAN DFPT Γ-point phonons, permittivity and Born charges with their ground state (12 atoms, 200 k-points, further k-points of its own for the field's response): 2.9 min on 16 vCPUs (AMD EPYC).", "pydefect, finite-size charge corrections, 94 runs: 2 to 3 s each on 4 vCPUs, summing to 3.4 min.", "Its runs, timed or not, include those on the perfect crystal, and any on an element, but not those behind its hull of competing phases."]}}